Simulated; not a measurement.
{"material": "amorphous Si₀.₈Ga₀.₂O₁.₉ on GaAs", "family": "amorphous insulators on silicon, germanium and other cubic channels", "design": {"channel": "GaAs", "host": "Si", "guest": "Ga", "share": 0.2, "nitrogen": 0}, "what": "one cell of amorphous Si₀.₈Ga₀.₂O₁.₉", "formula": "Ga8O76Si32", "method": "Quenched from the melt with the learned potential PET-MAD, which also gave the vibrations, and relaxed with its cell in r²SCAN (our DFT code). The gap with vibrations is from one snapshot, so its difference from the gap at rest is noisy. A gap is at Γ. It passes over one filled level for every 20 anions, and up to as many empty ones that are spread over fewer than ten atoms. The optical permittivity is from r²SCAN in VASP.", "check_against_measurements": {"summary": "This method failed its check, against internal photoemission from one group on 12 channels and photoemission from seven groups on silicon. Between channels, a change in the insulator's conduction edge over the channel's valence edge was 0.68 eV off (root mean square), where 0.5 was allowed and predicting no change gives 0.70. A change of insulator was 0.69 eV off for electrons, against 0.64, and 0.87 for holes, against 0.92. Without silica, both were about twice as far off as predicting no change. Against internal photoemission, the conduction edges of insulators other than silica lay 0.5 eV too low on silicon, on average, and 0.5 eV too high on germanium. Barriers for holes were 0.7 eV too high on average, and Al₂O₃'s and HfO₂'s on silicon 0.9 to 2.3 eV too high. Nine of the alloy channels weren't compared, SiGe among them. The channel's gap, which the barrier for electrons subtracts, is unchecked, as are the density, the permittivity and the bonds.", "properties": {}}, "caveats": ["By our own rule, a cell is partly crystallised if its cations' strongest Bragg peak is over half a perfect crystal's. Glassy ones have 0.15 to 0.4 of it, and some lie between.", "The hybrid's gaps of these glasses can miss those of real films by about 2 eV either way. Silica's is 9.9 eV against a measured 8.9 (Afanas'ev and Stesmans, 2000)."], "quench_ps": 13.8, "partly_crystallised": false, "density_g_cm3": 2.584, "optical_permittivity_zz": 2.218, "gap_ev": {"r2scan": 4.458, "hse06": 5.68, "dielectric_dependent_pbe0": 8.612, "dielectric_dependent_pbe0_with_vibrations": 8.118}, "cations": {"Ga": {"anions_around": 4.125, "median_bond_angstrom": 1.822}, "Si": {"anions_around": 4.0, "median_bond_angstrom": 1.623}}, "largest_force_left_ev_angstrom": 0.057, "structure_from_learned_potential": {"lattice_angstrom": [[11.957, 0.0, 0.0], [0.0, 11.957, 0.0], [0.0, 0.0, 11.957]], "sites_fractional": [["O", 0.7076, 0.1123, 0.677], ["Si", 0.8307, 0.3018, 0.822], ["O", 0.3574, 0.0051, 0.5994], ["Si", 0.0558, 0.2303, 0.8915], ["Si", 0.2675, 0.8007, 0.2477], ["O", 0.3089, 0.4569, 0.008], ["O", 0.566, 0.5891, 0.6558], ["Si", 0.5076, 0.3291, 0.3484], ["Ga", 0.339, 0.8715, 0.9712], ["O", 0.1336, 0.3368, 0.9288], ["O", 0.9318, 0.0882, 0.6223], ["O", 0.9393, 0.6161, 0.0998], ["O", 0.2295, 0.5957, 0.3979], ["O", 0.3196, 0.7078, 0.9603], ["Si", 0.2627, 0.3361, 0.9639], ["O", 0.8349, 0.5208, 0.2754], ["O", 0.8043, 0.8862, 0.7951], ["Si", 0.7122, 0.1969, 0.3702], ["O", 0.1064, 0.1267, 0.9606], ["O", 0.2279, 0.9493, 0.9066], ["O", 0.245, 0.4729, 0.2083], ["Si", 0.274, 0.2919, 0.4031], ["O", 0.6886, 0.7617, 0.5715], ["Si", 0.5691, 0.5864, 0.1476], ["O", 0.1518, 0.0997, 0.1911], ["O", 0.8334, 0.4366, 0.8166], ["Si", 0.6834, 0.6292, 0.5989], ["Ga", 0.3548, 0.8629, 0.6418], ["O", 0.0684, 0.2177, 0.7585], ["Si", 0.173, 0.5021, 0.3193], ["O", 0.363, 0.7822, 0.3456], ["Ga", 0.732, 0.4227, 0.237], ["Si", 0.3973, 0.7261, 0.4607], ["O", 0.7685, 0.6499, 0.9571], ["O", 0.2005, 0.4681, 0.6156], ["Si", 0.6478, 0.1404, 0.7974], ["O", 0.2858, 0.2592, 0.077], ["O", 0.3954, 0.3541, 0.4211], ["O", 0.4757, 0.8146, 0.5402], ["O", 0.1702, 0.8765, 0.2948], ["Si", 0.2846, 0.119, 0.5977], ["O", 0.7068, 0.0773, 0.3084], ["Si", 0.8166, 0.1629, 0.6136], ["O", 0.6488, 0.4804, 0.1251], ["Si", 0.2674, 0.1598, 0.1771], ["O", 0.3432, 0.2191, 0.6702], ["Si", 0.8711, 0.7082, 0.0261], ["Si", 0.9361, 0.599, 0.2374], ["O", 0.0006, 0.8101, 0.7286], ["O", 0.3792, 0.5861, 0.7778], ["O", 0.8249, 0.8034, 0.1106], ["O", 0.5819, 0.2305, 0.4014], ["Si", 0.5858, 0.5741, 0.3871], ["Si", 0.4432, 0.9659, 0.1465], ["O", 0.3439, 0.8676, 0.152], ["O", 0.9251, 0.259, 0.9103], ["O", 0.0569, 0.253, 0.5469], ["O", 0.7157, 0.2404, 0.8603], ["O", 0.7614, 0.2851, 0.2821], ["Si", 0.9327, 0.8619, 0.8322], ["O", 0.4376, 0.5471, 0.1489], ["O", 0.1599, 0.076, 0.6319], ["O", 0.1727, 0.3852, 0.3986], ["O", 0.9434, 0.7711, 0.9318], ["O", 0.6203, 0.791, 0.8662], ["O", 0.6016, 0.915, 0.686], ["O", 0.0489, 0.5372, 0.2817], ["O", 0.5992, 0.6406, 0.2706], ["O", 0.2276, 0.6926, 0.1787], ["Si", 0.5033, 0.5317, 0.7618], ["Si", 0.0579, 0.6889, 0.7191], ["Si", 0.4245, 0.2754, 0.7628], ["O", 0.588, 0.4418, 0.3536], ["O", 0.4827, 0.3163, 0.2167], ["O", 0.7847, 0.5969, 0.6778], ["O", 0.5429, 0.9477, 0.2368], ["O", 0.3461, 0.2893, 0.8714], ["O", 0.302, 0.7272, 0.5603], ["Ga", 0.1981, 0.6027, 0.5461], ["Si", 0.6384, 0.6736, 0.9333], ["Si", 0.6511, 0.9562, 0.3218], ["Si", 0.8603, 0.836, 0.2392], ["O", 0.47, 0.6144, 0.4449], ["O", 0.9402, 0.4561, 0.6135], ["O", 0.0726, 0.6713, 0.5881], ["O", 0.0824, 0.9204, 0.0632], ["O", 0.3637, 0.8098, 0.7826], ["O", 0.7397, 0.8587, 0.299], ["O", 0.9204, 0.7238, 0.2899], ["O", 0.9367, 0.9448, 0.2532], ["O", 0.2818, 0.2494, 0.2766], ["O", 0.6875, 0.5778, 0.4742], ["O", 0.5796, 0.5682, 0.8686], ["Si", 0.8868, 0.5174, 0.7198], ["Ga", 0.0743, 0.3955, 0.5865], ["Ga", 0.0796, 0.9641, 0.2079], ["Si", 0.6042, 0.8648, 0.5611], ["O", 0.3785, 0.0825, 0.1712], ["O", 0.6478, 0.0222, 0.8648], ["O", 0.5218, 0.1845, 0.7826], ["O", 0.8481, 0.2692, 0.6913], ["O", 0.1796, 0.683, 0.7841], ["O", 0.5765, 0.6838, 0.0541], ["O", 0.483, 0.3983, 0.7407], ["Si", 0.1057, 0.9892, 0.9523], ["Ga", 0.3667, 0.3926, 0.1596], ["O", 0.4658, 0.9468, 0.0138], ["O", 0.9806, 0.5947, 0.7792], ["Ga", 0.3011, 0.5993, 0.0872], ["Si", 0.3073, 0.6907, 0.8222], ["Si", 0.0501, 0.1555, 0.6389], ["Si", 0.6703, 0.9021, 0.8054], ["O", 0.7834, 0.1899, 0.486], ["O", 0.2691, 0.1807, 0.4775], ["O", 0.0003, 0.9735, 0.8656], ["O", 0.6199, 0.9455, 0.4557]]}, "structure_after_r2scan": {"lattice_angstrom": [[11.974, 0.008, -0.448], [0.008, 11.915, 0.333], [-0.448, 0.333, 12.062]], "sites_fractional": [["O", 0.6955, 0.1213, 0.6825], ["Si", 0.8342, 0.2949, 0.8252], ["O", 0.3479, 0.002, 0.6242], ["Si", 0.0691, 0.2356, 0.8734], ["Si", 0.2648, 0.8058, 0.2302], ["O", 0.2987, 0.4731, 0.01], ["O", 0.564, 0.5865, 0.6647], ["Si", 0.5091, 0.3263, 0.3489], ["Ga", 0.3527, 0.8789, 0.9279], ["O", 0.1388, 0.3451, 0.9129], ["O", 0.9224, 0.0913, 0.6415], ["O", 0.9431, 0.618, 0.1118], ["O", 0.2434, 0.5811, 0.4186], ["O", 0.3304, 0.7125, 0.9518], ["Si", 0.2646, 0.3488, 0.9668], ["O", 0.8454, 0.5249, 0.2891], ["O", 0.804, 0.8807, 0.789], ["Si", 0.7133, 0.1938, 0.3706], ["O", 0.134, 0.1263, 0.9263], ["O", 0.2219, 0.9372, 0.8754], ["O", 0.2527, 0.484, 0.2199], ["Si", 0.2829, 0.2777, 0.4058], ["O", 0.6833, 0.7599, 0.5765], ["Si", 0.5688, 0.5986, 0.1533], ["O", 0.1399, 0.1186, 0.1713], ["O", 0.8423, 0.4297, 0.8282], ["Si", 0.6776, 0.6279, 0.6082], ["Ga", 0.3658, 0.853, 0.625], ["O", 0.067, 0.2461, 0.7375], ["Si", 0.1824, 0.495, 0.3262], ["O", 0.3456, 0.7606, 0.3391], ["Ga", 0.7367, 0.4317, 0.2511], ["Si", 0.3514, 0.6731, 0.4417], ["O", 0.7705, 0.6482, 0.9612], ["O", 0.1883, 0.453, 0.6215], ["Si", 0.6478, 0.1374, 0.8048], ["O", 0.2779, 0.2789, 0.0891], ["O", 0.4033, 0.343, 0.423], ["O", 0.4709, 0.8195, 0.5335], ["O", 0.1778, 0.8881, 0.2756], ["Si", 0.2782, 0.1166, 0.6206], ["O", 0.7168, 0.078, 0.3094], ["Si", 0.8058, 0.1657, 0.6234], ["O", 0.6464, 0.4917, 0.1382], ["Si", 0.2639, 0.163, 0.1747], ["O", 0.3312, 0.2137, 0.7004], ["Si", 0.874, 0.7096, 0.0286], ["Si", 0.9427, 0.6052, 0.2483], ["O", 0.9986, 0.8086, 0.7317], ["O", 0.3791, 0.5829, 0.7775], ["O", 0.8255, 0.8052, 0.1024], ["O", 0.5828, 0.2194, 0.3936], ["Si", 0.5795, 0.5694, 0.3939], ["Si", 0.4384, 0.9682, 0.1332], ["O", 0.3564, 0.8611, 0.1503], ["O", 0.9405, 0.2413, 0.9016], ["O", 0.0336, 0.2538, 0.5339], ["O", 0.7253, 0.2304, 0.8682], ["O", 0.7617, 0.2894, 0.2897], ["Si", 0.9339, 0.8595, 0.8301], ["O", 0.4359, 0.5634, 0.1462], ["O", 0.1501, 0.08, 0.6446], ["O", 0.1842, 0.3726, 0.393], ["O", 0.9476, 0.7694, 0.9359], ["O", 0.6187, 0.7871, 0.8568], ["O", 0.6056, 0.9203, 0.6731], ["O", 0.0602, 0.5468, 0.2996], ["O", 0.5947, 0.6437, 0.2793], ["O", 0.2151, 0.7019, 0.1604], ["Si", 0.5035, 0.5292, 0.7687], ["Si", 0.0557, 0.6889, 0.7206], ["Si", 0.422, 0.2752, 0.783], ["O", 0.59, 0.4385, 0.3605], ["O", 0.4761, 0.3249, 0.2177], ["O", 0.7837, 0.597, 0.6908], ["O", 0.5477, 0.9605, 0.2215], ["O", 0.357, 0.3002, 0.8927], ["O", 0.3019, 0.7084, 0.5606], ["Ga", 0.1868, 0.5946, 0.5679], ["Si", 0.639, 0.6728, 0.9363], ["Si", 0.6566, 0.9573, 0.3125], ["Si", 0.8634, 0.8426, 0.2288], ["O", 0.4619, 0.5959, 0.4442], ["O", 0.9348, 0.4592, 0.6276], ["O", 0.065, 0.6733, 0.5904], ["O", 0.1066, 0.9301, 0.0508], ["O", 0.3698, 0.8077, 0.7757], ["O", 0.7466, 0.8646, 0.2853], ["O", 0.9273, 0.7312, 0.2902], ["O", 0.9402, 0.9518, 0.2282], ["O", 0.2929, 0.2169, 0.2924], ["O", 0.6795, 0.5732, 0.4889], ["O", 0.5781, 0.5647, 0.8796], ["Si", 0.8883, 0.516, 0.7317], ["Ga", 0.0579, 0.3809, 0.6079], ["Ga", 0.08, 0.9772, 0.1869], ["Si", 0.5975, 0.8637, 0.5528], ["O", 0.3651, 0.0802, 0.1498], ["O", 0.652, 0.0111, 0.8623], ["O", 0.5218, 0.1843, 0.8032], ["O", 0.8364, 0.2749, 0.6933], ["O", 0.1843, 0.6789, 0.7791], ["O", 0.5827, 0.6923, 0.053], ["O", 0.4807, 0.3964, 0.75], ["Si", 0.1164, 0.9889, 0.9316], ["Ga", 0.3658, 0.4128, 0.1587], ["O", 0.4598, 0.956, 0.0021], ["O", 0.9874, 0.5922, 0.7868], ["Ga", 0.2989, 0.6204, 0.0787], ["Si", 0.3136, 0.6883, 0.8181], ["Si", 0.0401, 0.1585, 0.6334], ["Si", 0.6715, 0.8985, 0.7958], ["O", 0.7791, 0.1871, 0.4927], ["O", 0.2689, 0.1815, 0.4995], ["O", 0.9976, 0.975, 0.8574], ["O", 0.6241, 0.9358, 0.4412]]}, "run_times": ["r²SCAN and HSE06 on the channel's crystal in our DFT code (8 atoms): 46 s on 16 vCPUs (Intel Xeon).", "melt, quench and vibrations of the glass with PET-MAD, 6 runs (116 atoms): 928 to 2,333 s each on 4 vCPUs (AMD EPYC, Intel Xeon).", "r²SCAN relaxation of the glass in our DFT code, 6 runs (116 atoms): 116 to 770 s each on 16 vCPUs (AMD EPYC, Intel Xeon).", "levels of the glass in our DFT code, once with HSE06 and twice with dielectric-dependent PBE0, 6 runs (116 atoms): 387 to 1,150 s each on 16 vCPUs (AMD EPYC, Intel Xeon).", "melt and quench of the insulator on the channel with PET-MAD, 10 runs (245 atoms): 546 to 1,340 s each on 16 vCPUs (AMD EPYC, Intel Xeon).", "r²SCAN relaxation of the stack in our DFT code, 10 runs (245 atoms): 225 to 753 s each on 16 vCPUs (AMD EPYC, Intel Xeon)."]}